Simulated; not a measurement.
{"formula": "RbMnAuS2", "space_group": "Cmme", "property": "refractive index and optical absorption", "method": {"name": "r²SCAN+rVV10 by independent particles, moved to HSE06's gap, without excitons, local fields, phonons or spin–orbit coupling", "program": "dft", "known_error": "We have no test on magnets, and in our tests on 54 other crystals with direct gaps over 1.2 eV, it missed the refractive index measured below the gap by 3% on average."}, "notes": ["In a magnet one shift for all transitions is crude, and those within an ion's own shell, which colour many such crystals, are missing. If p, d or f levels of Au form a band edge, spin–orbit coupling mixes them, which can brighten a weak or forbidden transition, though not one that parity forbids, and can shrink the spread between polarisations.", "Spin–orbit coupling, which is left out, narrows the band gap by an estimated 0.19 eV, and may move the onsets by as much.", "The onsets share the error of HSE06's gap. In our tests on eight chalcogenides of divalent manganese, HSE06 missed the measured gap by 0.3 eV on average, and was about 1 eV too narrow in the one oxide.", "The remaining notes are on the crystal's structure and ground state.", "Without a U, the gap in r²SCAN+rVV10 of a compound with moments on an open d shell can be several times too narrow.", "With spin–orbit coupling a gap in r²SCAN+rVV10 is usually too narrow, so it needn't be nearer the real one than the gap without.", "r²SCAN+rVV10 can choose the wrong magnetic order, or give one to a crystal that really has none."], "values": {"refractive_index_at_long_wavelengths": 2.4, "electronic_permittivity": 5.74, "refractive_index_at_589_nm": 2.62, "refractive_index_at_589_nm_by_polarisation": {"along a": 2.88, "along b": 2.38, "along c": 2.59}, "birefringence_at_long_wavelengths": 0.273, "birefringence_at_589_nm": 0.502, "abbe_number": null, "onset_of_direct_absorption_at_1_per_μm_eV": 2.5, "onset_above_band_gap_eV": 0.11, "onset_of_direct_absorption_at_10_per_μm_eV": 2.68, "direct_absorption_at_589_nm_per_μm": 0, "efficiency_of_an_ideal_solar_cell_0.5_μm_thick_by_direct_absorption_percent": 12.1}, "structure": {"cell": {"a": 5.992, "b": 13.519, "c": 5.902}, "sites": [["Rb", "4g", 0, 0.25, 0.2747], ["Mn", "4a", 0.25, 0, 0], ["Au", "4d", 0, 0, 0.5], ["S", "8m", 0, 0.1109, 0.8016]], "relaxed_in": "r²SCAN+rVV10", "starting_structure": "a calculated one from the Alexandria database"}, "ground_state": {"method": "r²SCAN+rVV10", "program": "dft", "energy_above_hull_meV_per_atom": 0, "magnetic_order": "antiferromagnetic"}, "notes_on_the_results": {"notes": ["Every transition is moved up by 0.67 eV, which makes the least direct gap 2.44 eV, as in HSE06. The band gap in HSE06 is 2.40 eV, and without phonons nothing is absorbed between the two.", "The transition across r²SCAN+rVV10's least direct gap is weak: its Kane energy 2|p|²/m is 0.76 eV, as a mean over polarisations (2.3 along a, 0.00 along b and 0.00 along c). The first transition at that point whose mean Kane energy is 1 eV or more lies 0.28 eV higher.", "Some polarisation reaches 1 per μm at 2.46 eV, and at 2.58 eV all of them do, a spread of 0.12 eV. By axis, it is first reached at 2.46 eV along a, 2.58 eV along b and 2.52 eV along c.", "Up to 9 eV, the mean ε₂, smoothed by 0.1 eV, has peaks of 6.8 at 4.4 eV and 6.8 at 6.5 eV.", "The mean index rises by 0.3950 from 656 to 486 nm, for an Abbe number of 4.1, which doesn't count, since the crystal absorbs at or near those wavelengths.", "Sunlight (AM1.5G) offers 7.5 mA/cm² above the band gap of 2.40 eV, of which a film 500 nm thick on a mirror, with no reflection at its front, absorbs 6.3. With only the radiative loss of a perfect absorber with that gap, a film's efficiency would be 12.1%.", "The remaining notes are on the crystal's structure and ground state.", "The crystal's relaxation began in space group P2/c with 10 atoms in the primitive cell, and ended within 0.03 Å of the higher symmetry of space group Cmme."]}, "run_times": {"this_property": ["HSE06 single point with band energies (20 atoms, 18 k-points, bands at 6 k-points, spin-polarised): 96 s on 16 vCPUs (Intel Xeon).", "r²SCAN+rVV10 single point with independent-particle optics, 2 runs (20 atoms, 80 k-points, spin-polarised): 73 s (1 k-point for the optics, 55 empty bands) and 47 min (108 empty bands, k·p interpolation between the k-points) on 16 vCPUs (Intel Xeon).", "Together these used 13 vCPU-hours."]}}